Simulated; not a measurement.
{"formula": "Fe7Al12", "space_group": "P-1", "property": "Bader charges", "method": {"name": "r²SCAN, with Bader's analysis of the density", "program": "our DFT code", "known_error": "In our tests on over 100 crystals, our DFT code's and VASP's mean charges of an element differed by 0.01 e in the median, and by about 0.3 e at most, in perchlorates, where our DFT code's match a calculation with all the electrons."}, "notes": ["Sites are numbered by element in the order of the structure's list, and are given only where an element's atoms differ by 0.05 e or more.", "A Bader charge is not an oxidation state: in a salt it's usually smaller, and in an alloy it also counts how the atoms share the space.", "Our own script averages the atoms' charges, and gives any maximum of the density on a bond between two like atoms of a non-metal or metalloid to those atoms.", "Electrons between the atoms, as in an electride, count as an atom's unless the density has a maximum there.", "The remaining notes are on the crystal's structure and ground state.", "r²SCAN puts the magnetic metals Cr, Fe and Co too low in energy beside many of their compounds, so one that has been made can seem unstable, most of all where that element is among its competing phases.", "r²SCAN can give a metal moments that are too large, or that the real one lacks, and can choose the wrong order."], "structure": {"cell": {"a": 4.83, "b": 6.363, "c": 8.789, "alpha": 89.24, "beta": 73.76, "gamma": 83.15}, "sites": [["Fe", "1a", 0, 0, 0], ["Fe", "2i", 0.1058, 0.3411, 0.119], ["Fe", "2i", 0.2467, 0.5212, 0.5894], ["Fe", "2i", 0.4426, 0.8435, 0.4222], ["Al", "2i", 0.1187, 0.1875, 0.4759], ["Al", "2i", 0.1812, 0.295, 0.8249], ["Al", "2i", 0.2502, 0.8793, 0.7102], ["Al", "2i", 0.2882, 0.5462, 0.3013], ["Al", "2i", 0.3511, 0.9818, 0.1643], ["Al", "2i", 0.3445, 0.6609, 0.9653]], "relaxed_in": "r²SCAN", "starting_structure": "a calculated one from the Materials Project"}, "values": {"mean_charges_e": {"Fe": -2.19, "Al": 1.28}, "charges_of_unlike_sites_e": {"Fe1": -2.54, "Fe2": -2.4, "Fe3": -1.26, "Fe4": -2.74, "Al1": 1.31, "Al2": 1.43, "Al3": 1.37, "Al4": 1.28, "Al5": 1.08, "Al6": 1.19}, "mean_basin_volumes_Å3": {"Fe": 21.0, "Al": 9.2}}, "ground_state": {"method": "r²SCAN", "program": "our DFT code", "energy_above_hull_meV_per_atom": 23, "magnetic_order": "antiferromagnetic"}, "notes_on_the_results": {"notes": ["The remaining notes are on the crystal's structure and ground state.", "Against the structure on which the magnetic orders were first compared, the lowest one's relaxation shifts atoms by up to 0.10 Å."]}, "run_times": {"this_property": ["Our DFT code, r²SCAN single point with Bader charges (38 atoms, 200 k-points, spin-polarised): 3.8 min on 16 vCPUs (AMD EPYC)."]}}